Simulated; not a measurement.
{"material": "amorphous Al₀.₆Mg₀.₄O₁.₃ on 4H-SiC", "family": "amorphous insulators on GaN and silicon carbide", "design": {"channel": "4H-SiC", "host": "Al", "guest": "Mg", "share": 0.4, "nitrogen": 0}, "what": "one cell of amorphous Al₀.₆Mg₀.₄O₁.₃", "formula": "Al34Mg23O74", "method": "Quenched from the melt with the learned potential PET-MAD, which also gave the vibrations, and relaxed with its cell in r²SCAN (our DFT code). The gap with vibrations is from one snapshot, so its difference from the gap at rest is noisy. A gap is at Γ. It passes over one filled level for every 20 anions, and up to as many empty ones that are spread over fewer than ten atoms. The optical permittivity is from r²SCAN in VASP.", "check_against_measurements": {"summary": "Barriers for holes were compared with 18 photoemission values from three groups, mostly of simple oxides on GaN. A change of insulator within one group's values was 0.63 eV off, against 1.03 eV for predicting no change, but among the metal oxides alone it was hardly better than predicting no change. Barriers for electrons failed the same check (1.6 eV off, no better than no change), and oxynitrides, the interface's own dipole and the other properties are unchecked.", "properties": {"barrier for holes": {"bar": "missed, with an error in a change of 0.63 eV, where 0.5 was allowed and predicting no change gives 1.03", "least_change_taken_as_resolved": "0.65 eV"}}, "failed": {"barrier for electrons": "an error in a change of 1.63 eV, against a bar of 0.50 and 1.60 for predicting no change"}}, "known_limit": "Against 12 measured cases on GaN and SiC, ten of this method's conduction edges were within about 0.8 eV, as often high as low. MgO's was about 3 eV too low, and that of an oxide of Al and Ti 1.5 eV too high. So a change in the barrier for electrons between insulators was no better than predicting none.", "caveats": ["By our own rule, a cell is partly crystallised if its cations' strongest Bragg peak is over half a perfect crystal's. Glassy ones have 0.15 to 0.4 of it, and some lie between.", "The hybrid's gaps of these glasses can miss those of real films by about 2 eV either way. Silica's is 9.9 eV against a measured 8.9 (Afanas'ev and Stesmans, 2000), and MgO's barriers on GaN are 2.3 eV for holes and 0.1 for electrons, against a measured 1.2 and 2.8 (Supardan and colleagues, 2019)."], "quench_ps": 15.0, "partly_crystallised": false, "density_g_cm3": 2.924, "optical_permittivity_zz": 2.711, "gap_ev": {"r2scan": 4.192, "hse06": 5.218, "dielectric_dependent_pbe0": 7.123, "dielectric_dependent_pbe0_with_vibrations": 6.812}, "cations": {"Al": {"anions_around": 4.265, "median_bond_angstrom": 1.781}, "Mg": {"anions_around": 4.652, "median_bond_angstrom": 2.03}}, "largest_force_left_ev_angstrom": 0.026, "structure_from_learned_potential": {"lattice_angstrom": [[11.48, 0.0, 0.0], [0.0, 11.48, 0.0], [0.0, 0.0, 11.48]], "sites_fractional": [["O", 0.8769, 0.9819, 0.0335], ["Mg", 0.9415, 0.8815, 0.4684], ["O", 0.8166, 0.2952, 0.8792], ["O", 0.2137, 0.5607, 0.8187], ["Mg", 0.1933, 0.2514, 0.991], ["O", 0.4085, 0.1269, 0.7306], ["Al", 0.1714, 0.5194, 0.5123], ["O", 0.1694, 0.229, 0.1623], ["Al", 0.1736, 0.9633, 0.0324], ["O", 0.21, 0.2394, 0.5911], ["O", 0.0873, 0.7221, 0.7005], ["Mg", 0.8321, 0.5656, 0.8369], ["O", 0.5119, 0.7297, 0.8727], ["O", 0.5544, 0.2287, 0.2634], ["Al", 0.7479, 0.6488, 0.4169], ["Mg", 0.9194, 0.7574, 0.7072], ["O", 0.755, 0.0482, 0.2443], ["O", 0.9492, 0.1846, 0.2486], ["O", 0.8315, 0.5104, 0.0765], ["Al", 0.9622, 0.3251, 0.8664], ["O", 0.4404, 0.207, 0.969], ["Al", 0.6347, 0.9607, 0.2634], ["O", 0.1685, 0.1098, 0.3885], ["Mg", 0.7696, 0.1447, 0.8067], ["O", 0.9312, 0.0561, 0.7888], ["O", 0.3365, 0.6689, 0.0216], ["Mg", 0.7092, 0.0246, 0.0382], ["Mg", 0.6499, 0.4396, 0.4065], ["Al", 0.0772, 0.095, 0.8079], ["O", 0.0021, 0.4346, 0.2156], ["O", 0.1167, 0.8567, 0.4747], ["Al", 0.9444, 0.1863, 0.4059], ["O", 0.7851, 0.773, 0.4899], ["Al", 0.0242, 0.7256, 0.003], ["Al", 0.4963, 0.308, 0.5347], ["Mg", 0.353, 0.5332, 0.7146], ["O", 0.8024, 0.247, 0.4178], ["O", 0.6753, 0.7909, 0.7318], ["Al", 0.06, 0.3085, 0.6194], ["Al", 0.2426, 0.555, 0.9681], ["O", 0.6406, 0.3472, 0.5786], ["Mg", 0.1142, 0.8466, 0.2997], ["Al", 0.2018, 0.2625, 0.4307], ["Al", 0.4825, 0.0031, 0.5117], ["O", 0.6044, 0.4109, 0.0133], ["Mg", 0.9192, 0.0201, 0.1932], ["O", 0.9399, 0.8767, 0.2972], ["O", 0.1024, 0.8476, 0.9632], ["O", 0.5183, 0.9984, 0.359], ["Al", 0.6069, 0.8821, 0.8548], ["O", 0.6684, 0.5505, 0.8142], ["O", 0.3879, 0.5784, 0.2677], ["O", 0.7936, 0.5137, 0.4714], ["O", 0.2692, 0.2916, 0.838], ["Al", 0.7149, 0.8572, 0.5974], ["O", 0.9044, 0.3605, 0.6138], ["Al", 0.3794, 0.8091, 0.9113], ["Mg", 0.3672, 0.4143, 0.3059], ["Al", 0.8433, 0.8435, 0.9814], ["Mg", 0.1392, 0.8468, 0.7987], ["Al", 0.449, 0.149, 0.3356], ["Al", 0.8385, 0.7811, 0.2325], ["Al", 0.3194, 0.686, 0.1845], ["O", 0.9627, 0.0632, 0.503], ["O", 0.0465, 0.2873, 0.4611], ["Mg", 0.2245, 0.7715, 0.5862], ["Al", 0.6805, 0.4895, 0.1146], ["O", 0.1391, 0.9835, 0.1817], ["O", 0.4155, 0.8036, 0.2161], ["O", 0.0343, 0.5639, 0.456], ["O", 0.0473, 0.2455, 0.7648], ["Mg", 0.551, 0.6957, 0.2474], ["Al", 0.0299, 0.2838, 0.1668], ["O", 0.9121, 0.591, 0.6818], ["O", 0.3447, 0.9448, 0.5551], ["O", 0.602, 0.6199, 0.3936], ["Mg", 0.5249, 0.5782, 0.9667], ["Al", 0.6789, 0.2966, 0.9504], ["Al", 0.5874, 0.6639, 0.7514], ["Mg", 0.9911, 0.4789, 0.0334], ["O", 0.6965, 0.8482, 0.9721], ["O", 0.6026, 0.6151, 0.1131], ["O", 0.4634, 0.9449, 0.8588], ["O", 0.9824, 0.4786, 0.8577], ["Mg", 0.7266, 0.2197, 0.2523], ["O", 0.6035, 0.2561, 0.8205], ["O", 0.8626, 0.9006, 0.6334], ["Al", 0.5117, 0.1228, 0.8467], ["O", 0.9078, 0.7578, 0.0975], ["Al", 0.9209, 0.5069, 0.5528], ["O", 0.4116, 0.3606, 0.6516], ["O", 0.6509, 0.0393, 0.8622], ["Mg", 0.1107, 0.5487, 0.2971], ["O", 0.5039, 0.5971, 0.6461], ["O", 0.2856, 0.6114, 0.5532], ["O", 0.4819, 0.4173, 0.4301], ["Mg", 0.176, 0.0116, 0.5288], ["O", 0.4713, 0.1618, 0.4946], ["Al", 0.3851, 0.3498, 0.9254], ["O", 0.2836, 0.4157, 0.0259], ["O", 0.7281, 0.4179, 0.2486], ["Al", 0.414, 0.9392, 0.1488], ["O", 0.1747, 0.6985, 0.2388], ["O", 0.8437, 0.6382, 0.2907], ["Al", 0.0734, 0.567, 0.7497], ["Mg", 0.5229, 0.1701, 0.1104], ["O", 0.6033, 0.9495, 0.5784], ["O", 0.1466, 0.0871, 0.9447], ["O", 0.1108, 0.4565, 0.6398], ["O", 0.2139, 0.4293, 0.3957], ["O", 0.3203, 0.9093, 0.0278], ["O", 0.6892, 0.1948, 0.0622], ["O", 0.7827, 0.1499, 0.6412], ["O", 0.1025, 0.6001, 0.026], ["Al", 0.7774, 0.2803, 0.5654], ["Al", 0.3195, 0.2478, 0.7025], ["O", 0.4426, 0.4726, 0.8555], ["Al", 0.8939, 0.0488, 0.6399], ["Al", 0.8601, 0.4973, 0.2324], ["O", 0.0216, 0.3101, 0.0116], ["Al", 0.2167, 0.1097, 0.2444], ["O", 0.2979, 0.8108, 0.7808], ["O", 0.1562, 0.0023, 0.713], ["O", 0.327, 0.249, 0.3383], ["Mg", 0.5727, 0.4152, 0.7401], ["O", 0.3628, 0.0719, 0.2115], ["O", 0.5571, 0.9915, 0.1258], ["Mg", 0.3445, 0.9691, 0.7268], ["O", 0.9125, 0.736, 0.8826], ["Mg", 0.4529, 0.5846, 0.4784], ["O", 0.6899, 0.8164, 0.2571]]}, "structure_after_r2scan": {"lattice_angstrom": [[11.446, 0.239, 0.17], [0.239, 11.273, 0.11], [0.17, 0.11, 11.717]], "sites_fractional": [["O", 0.8686, 0.9714, 0.0506], ["Mg", 0.9436, 0.8767, 0.469], ["O", 0.8158, 0.3132, 0.864], ["O", 0.2063, 0.5648, 0.8219], ["Mg", 0.1953, 0.2521, 0.9904], ["O", 0.4095, 0.1238, 0.7265], ["Al", 0.1704, 0.5297, 0.5123], ["O", 0.1714, 0.2348, 0.1578], ["Al", 0.1864, 0.9684, 0.0375], ["O", 0.21, 0.2372, 0.5906], ["O", 0.0859, 0.7239, 0.6939], ["Mg", 0.8271, 0.4762, 0.7661], ["O", 0.5206, 0.7219, 0.8747], ["O", 0.5534, 0.2314, 0.2572], ["Al", 0.7402, 0.6638, 0.4115], ["Mg", 0.9118, 0.7595, 0.7259], ["O", 0.752, 0.0553, 0.2655], ["O", 0.952, 0.1868, 0.2518], ["O", 0.8215, 0.4967, 0.0869], ["Al", 0.9671, 0.3202, 0.8736], ["O", 0.4416, 0.1977, 0.9645], ["Al", 0.6381, 0.9619, 0.2658], ["O", 0.1457, 0.1274, 0.3835], ["Mg", 0.7662, 0.1474, 0.8098], ["O", 0.9297, 0.0518, 0.7957], ["O", 0.3379, 0.6634, 0.0182], ["Mg", 0.7035, 0.0133, 0.0209], ["Mg", 0.6473, 0.4532, 0.4181], ["Al", 0.0763, 0.0879, 0.8115], ["O", 0.9993, 0.4347, 0.2218], ["O", 0.1201, 0.8623, 0.4664], ["Al", 0.9687, 0.1846, 0.4084], ["O", 0.7833, 0.7847, 0.4828], ["Al", 0.0441, 0.7297, 0.0198], ["Al", 0.4956, 0.3078, 0.533], ["Mg", 0.3471, 0.5481, 0.7192], ["O", 0.8193, 0.2466, 0.4265], ["O", 0.6815, 0.7792, 0.7277], ["Al", 0.0591, 0.314, 0.6252], ["Al", 0.2429, 0.5499, 0.9662], ["O", 0.6395, 0.3466, 0.5717], ["Mg", 0.1196, 0.8519, 0.2968], ["Al", 0.1985, 0.2731, 0.4343], ["Al", 0.4788, 0.0039, 0.5116], ["O", 0.5946, 0.4051, 0.0229], ["Mg", 0.9084, 0.0263, 0.199], ["O", 0.9431, 0.8752, 0.2961], ["O", 0.1306, 0.8435, 0.9812], ["O", 0.518, 0.9944, 0.3613], ["Al", 0.6133, 0.8714, 0.8477], ["O", 0.6705, 0.5244, 0.7945], ["O", 0.3875, 0.5736, 0.2562], ["O", 0.7863, 0.5278, 0.4785], ["O", 0.2688, 0.2914, 0.8352], ["Al", 0.7152, 0.8589, 0.5985], ["O", 0.8953, 0.375, 0.6242], ["Al", 0.3849, 0.8102, 0.9101], ["Mg", 0.3713, 0.414, 0.3093], ["Al", 0.8522, 0.8364, 0.9856], ["Mg", 0.1341, 0.8299, 0.8111], ["Al", 0.4501, 0.148, 0.3312], ["Al", 0.8463, 0.7802, 0.2323], ["Al", 0.3176, 0.6848, 0.1772], ["O", 0.9763, 0.0643, 0.5171], ["O", 0.0427, 0.3024, 0.4725], ["Mg", 0.2163, 0.7802, 0.5842], ["Al", 0.6716, 0.4813, 0.1217], ["O", 0.1514, 0.989, 0.1845], ["O", 0.4088, 0.8033, 0.2128], ["O", 0.0338, 0.5781, 0.4555], ["O", 0.0469, 0.2421, 0.7656], ["Mg", 0.5438, 0.6936, 0.2477], ["Al", 0.0285, 0.288, 0.1663], ["O", 0.9111, 0.5976, 0.6769], ["O", 0.339, 0.9498, 0.5537], ["O", 0.5939, 0.6315, 0.398], ["Mg", 0.509, 0.5741, 0.9784], ["Al", 0.6744, 0.3057, 0.9378], ["Al", 0.5923, 0.6525, 0.752], ["Mg", 0.9737, 0.4908, 0.0197], ["O", 0.7073, 0.8394, 0.9596], ["O", 0.5945, 0.6127, 0.1149], ["O", 0.468, 0.9396, 0.8497], ["O", 0.9814, 0.4748, 0.8491], ["Mg", 0.7268, 0.2244, 0.2848], ["O", 0.601, 0.2576, 0.8154], ["O", 0.8604, 0.8995, 0.6348], ["Al", 0.5111, 0.1144, 0.8404], ["O", 0.9123, 0.7433, 0.0994], ["Al", 0.919, 0.522, 0.5461], ["O", 0.409, 0.361, 0.6496], ["O", 0.6529, 0.0301, 0.8493], ["Mg", 0.1039, 0.551, 0.2951], ["O", 0.501, 0.5986, 0.6504], ["O", 0.2838, 0.6175, 0.553], ["O", 0.4796, 0.4229, 0.4327], ["Mg", 0.1655, 0.0195, 0.5283], ["O", 0.4722, 0.1642, 0.4881], ["Al", 0.3852, 0.3433, 0.9182], ["O", 0.2864, 0.4082, 0.0215], ["O", 0.72, 0.417, 0.2616], ["Al", 0.4198, 0.9421, 0.1479], ["O", 0.1696, 0.7003, 0.2277], ["O", 0.8434, 0.6351, 0.2929], ["Al", 0.0703, 0.5697, 0.7485], ["Mg", 0.5363, 0.1804, 0.1026], ["O", 0.5949, 0.9483, 0.5854], ["O", 0.1444, 0.0883, 0.9452], ["O", 0.1128, 0.4608, 0.6386], ["O", 0.2143, 0.4361, 0.3988], ["O", 0.3366, 0.9179, 0.0257], ["O", 0.6943, 0.1847, 0.0292], ["O", 0.7874, 0.1537, 0.6477], ["O", 0.1037, 0.5882, 0.0308], ["Al", 0.7824, 0.2824, 0.5666], ["Al", 0.3167, 0.2479, 0.7001], ["O", 0.4385, 0.4737, 0.8546], ["Al", 0.8986, 0.046, 0.6481], ["Al", 0.8537, 0.4927, 0.2345], ["O", 0.0156, 0.3125, 0.0145], ["Al", 0.2179, 0.1183, 0.2466], ["O", 0.2999, 0.8049, 0.7878], ["O", 0.1542, 0.9933, 0.7168], ["O", 0.3216, 0.2463, 0.34], ["Mg", 0.5598, 0.4127, 0.7299], ["O", 0.3652, 0.0725, 0.2167], ["O", 0.5649, 0.9914, 0.1294], ["Mg", 0.342, 0.9644, 0.724], ["O", 0.9534, 0.7633, 0.8887], ["Mg", 0.4499, 0.5907, 0.4892], ["O", 0.6946, 0.8135, 0.2576]]}, "run_times": ["r²SCAN and HSE06 on the channel's crystal in our DFT code (8 atoms): 8 s on 16 vCPUs (Intel Xeon).", "melt, quench and vibrations of the glass with PET-MAD, 6 runs (131 atoms): 1,795 to 3,274 s each on 4 vCPUs (AMD EPYC, Intel Xeon).", "r²SCAN relaxation of the glass in our DFT code, 6 runs (131 atoms): 74 to 202 s each on 16 vCPUs (AMD EPYC, Intel Xeon).", "levels of the glass in our DFT code, once with HSE06 and twice with dielectric-dependent PBE0, 6 runs (131 atoms): 227 to 406 s each on 16 vCPUs (AMD EPYC).", "melt and quench of the insulator on the channel with PET-MAD, 10 runs (295 atoms): 1,283 to 3,358 s each on 16 vCPUs (AMD EPYC).", "r²SCAN relaxation of the stack in our DFT code, 10 runs (391 atoms): 166 to 356 s each on 16 vCPUs (Intel Xeon)."]}